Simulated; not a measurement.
{"formula": "Ba2AuGa7", "space_group": "P4mm", "property": "electric field gradients and quadrupole couplings", "method": {"name": "r²SCAN", "program": "dft", "known_error": "These runs use's own PAW data, which differ from the ground state's."}, "notes": ["The gradients are for atoms at rest. Vzz is the tensor's principal value of largest size. A coupling is the size of eQVzz/h, for the isotope's tabulated quadrupole moment Q (Stone, IAEA, INDC(NDS)-0833, 2021). A site's number counts its element's sites in the structure's order.", "Spin–orbit coupling is left out, which can move the gradients at and beside Au. In our tests it moved some heavy elements' by next to nothing, and Bi's in Bi₂Se₃ by over half."], "caution": "Some of these results are doubtful; see the notes after them.", "values": {"sites": {"Ba1": {"Vzz_1e21_V_per_m2": 3.97, "asymmetry": 0.0, "isotope": "137Ba", "quadrupole_coupling_size_MHz": 22.6, "highest_NQR_line_MHz": 11.3}, "Ba2": {"Vzz_1e21_V_per_m2": 6.4, "asymmetry": 0.0, "isotope": "137Ba", "quadrupole_coupling_size_MHz": 36.5, "highest_NQR_line_MHz": 18.3}, "Au": {"Vzz_1e21_V_per_m2": -7.46, "asymmetry": 0.0, "Vzz_axis": "along c (towards a neighbouring Ga)", "isotope": "197Au", "quadrupole_coupling_size_MHz": 98.7, "highest_NQR_line_MHz": 49.3}, "Ga1": {"Vzz_1e21_V_per_m2": -1.72, "asymmetry": 0.0, "isotope": "69Ga", "quadrupole_coupling_size_MHz": 7.11, "highest_NQR_line_MHz": 3.55}, "Ga2": {"Vzz_1e21_V_per_m2": 0.43, "asymmetry": 0.0, "isotope": "69Ga", "quadrupole_coupling_size_MHz": 1.77, "highest_NQR_line_MHz": 0.887}, "Ga3": {"Vzz_1e21_V_per_m2": null}, "Ga4": {"Vzz_1e21_V_per_m2": -5.43, "asymmetry": 0.51, "isotope": "69Ga", "quadrupole_coupling_size_MHz": 22.5, "highest_NQR_line_MHz": 11.7}, "Ga5": {"Vzz_1e21_V_per_m2": -5.66, "asymmetry": 0.12, "isotope": "69Ga", "quadrupole_coupling_size_MHz": 23.4, "highest_NQR_line_MHz": 11.7}}}, "structure": {"cell": {"a": 4.533, "c": 10.946}, "sites": [["Ba", "1a", 0, 0, 0], ["Ba", "1b", 0.5, 0.5, 0.5022], ["Au", "1a", 0, 0, 0.3729], ["Ga", "1a", 0, 0, 0.616], ["Ga", "1b", 0.5, 0.5, 0.1175], ["Ga", "1b", 0.5, 0.5, 0.8769], ["Ga", "2c", 0.5, 0, 0.2494], ["Ga", "2c", 0.5, 0, 0.7493]], "relaxed_in": "r²SCAN", "starting_structure": "a guess, made by putting other elements into another crystal's structure, and relaxing or resizing it with learned potentials"}, "ground_state": {"method": "r²SCAN", "program": "dft", "energy_above_hull_meV_per_atom": 6, "magnetic_order": "none"}, "notes_on_the_results": {"notes": ["In 10²¹ V/m², Vzz comes out as +0.03 (asymmetry 0.00) at Ga3. That isn't given as a value, since it changes much with the k-points.", "By Löwdin's projections in the DFT code, Au's d orbitals hold 9.55 electrons, and dxy + dx²−y² − (dxz + dyz)/2 − dz² is −0.02, with z along the axis of Vzz. These counts move charge from anions to cations, so they compare only between sites with like neighbours, and to about 0.03 electron. A positive imbalance makes Vzz more positive, but uneven p orbitals, which aren't counted, often outweigh it.", "The gradient at Au is less sure than the known error says. Those of linear gold(I) were 11 to 38% too small, and those of square-planar gold(III) up to 1.9 mm/s off, most of all where the measured one is near zero.", "At Ba1, Ba2, Ga1, Ga2, Ga4 and Ga5, a coarser mesh of k-points may change the gradient by up to a quarter, or by 0.04 × 10²¹ V/m² where it is small."]}, "run_times": {"this_property": ["r²SCAN single point with electric field gradients (10 atoms, 1,690 k-points): 3.0 min on 4 vCPUs (Intel Xeon).", "r²SCAN single point with electric field gradients on a coarser k-mesh as a check (10 atoms, 784 k-points): 36 s on 4 vCPUs (Intel Xeon).", "r²SCAN single point (10 atoms, 384 k-points): 32 s on 4 vCPUs (AMD EPYC).", "Together these used 16 vCPU-minutes."]}}